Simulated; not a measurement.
{"formula": "Hf2TiN2", "space_group": "C2/m", "property": "plasma frequency and Fermi velocity", "method": {"name": "r²SCAN", "program": "The DFT code and BoltzTraP2 26.3.1", "known_error": "In our tests on 28 metals, its plasma frequencies missed the measured ones by 13% in the median and were mostly too high, most of all in the magnets Fe and FeSn, at 1.7 and 2.6 times the measured."}, "notes": ["BoltzTraP2 interpolated the bands from 1171 irreducible k-points. The sums over the Fermi surface are at 300 K, without spin–orbit coupling. The plasma frequency is Drude's, unscreened. All electrons are taken to have one mean free path λ, which isn't calculated. Correlations that make electrons heavier are left out."], "structure": {"cell": {"a": 10.046, "b": 4.618, "c": 6.15, "beta": 114.09}, "sites": [["Hf", "4i", 0.0182, 0, 0.2659], ["Hf", "4i", 0.3258, 0, 0.8957], ["Ti", "4i", 0.3525, 0, 0.3972], ["N", "4i", 0.1696, 0, 0.0856], ["N", "4i", 0.4943, 0, 0.7496]], "relaxed_in": "r²SCAN", "starting_structure": "a calculated one from the Alexandria database"}, "values": {"plasma_frequency_eV": 3.33, "rms_fermi_velocity_1e5_m_per_s": 3.84, "resistivity_times_mean_free_path_1e-16_ohm_m2": 19.0, "lowest_plasma_frequency_eV": 2.53, "highest_plasma_frequency_eV": 4.04, "resistivity_times_mean_free_path_along_best_axis_1e-16_ohm_m2": 14.4, "resistivity_times_mean_free_path_along_worst_axis_1e-16_ohm_m2": 27.9}, "ground_state": {"method": "r²SCAN", "program": "dft", "energy_above_hull_meV_per_atom": 28, "magnetic_order": "none"}, "notes_on_the_results": {"notes": ["The plasma frequency is 4.04 eV at 17° from c, 3.25 at 17° from the normal to the bc plane and 2.53 along b, with a root mean square of 3.33. On their own k-mesh, these sums have 0.37 states per eV and atom at the Fermi level.", "The resistivity times λ is 14.4 × 10⁻¹⁶ Ω m² at 19° from c, 18.9 at 19° from the normal to the bc plane and 27.9 along b, with a harmonic mean of 19.0."]}, "run_times": {"this_property": ["r²SCAN single point with band energies, 5 runs (10 atoms, 392 k-points): from 12 s (bands at 157 k-points) to 30 s (bands at 1,171 k-points) on 16 vCPUs (AMD EPYC), summing to 87 s.", "BoltzTraP2, band interpolation and Boltzmann transport, 3 runs (10 atoms, 4 bands): from 6 s (157 irreducible k-points) to 10 s (1,171 irreducible k-points) on 4 vCPUs (AMD EPYC), summing to 23 s.", "Together these used 25 vCPU-minutes."]}}